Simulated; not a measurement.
{"formula": "YMg4Au", "space_group": "P-62m", "property": "Mössbauer parameters", "of": {"nucleus": "197Au"}, "method": {"name": "r²SCAN", "program": "dft", "known_error": "Those of linear gold(I) were 11 to 38% too small, and those of square-planar gold(III) up to 1.9 mm/s off, most of all where the measured one is near zero."}, "notes": ["Spin–orbit coupling is left out, which can move the gradients at and beside Au. In our tests it moved some heavy elements' by next to nothing, and Bi's in Bi₂Se₃ by over half.", "The line was fitted to shifts from −1.47 to +2.45 mm/s, so one outside that range may be further off."], "caution": "The crystal's structure or ground state is in some doubt; see the notes after the results.", "structure": {"cell": {"a": 10.119, "c": 4.545}, "sites": [["Y", "3f", 0.4062, 0, 0], ["Mg", "3f", 0.7391, 0, 0], ["Mg", "3g", 0.1693, 0, 0.5], ["Mg", "6k", 0.1803, 0.6996, 0.5], ["Au", "1a", 0, 0, 0], ["Au", "2c", "1/3", "2/3", 0]], "relaxed_in": "r²SCAN", "starting_structure": "a guess, made by putting other elements into a known structure and scaling its cell"}, "values": {"sites": {"Au1": {"isomer_shift_mm_per_s": null, "quadrupole_splitting_mm_per_s": -1.18, "Vzz_1e21_V_per_m2": -11.2, "asymmetry": 0, "Vzz_axis": "along c"}, "Au2": {"isomer_shift_mm_per_s": null, "quadrupole_splitting_mm_per_s": -1.46, "Vzz_1e21_V_per_m2": -13.7, "asymmetry": 0, "Vzz_axis": "along c"}}}, "ground_state": {"method": "r²SCAN", "program": "dft", "energy_above_hull_meV_per_atom": 17, "magnetic_order": "none"}, "notes_on_the_results": {"notes": ["The parameters are for atoms at rest. Velocities are for the γ ray of 77.3 keV. The splitting has the sign of eQVzz, for the ground level's tabulated quadrupole moment Q of +547 mb (Stone, IAEA, INDC(NDS)-0833, 2021). A site's number counts its element's sites in the structure's order.", "At Au1 the isomer shift comes out as +5.10 mm/s.", "At Au2 the isomer shift comes out as +5.64 mm/s.", "By Löwdin's projections in the DFT code, Au1's d orbitals hold 9.81 electrons, and dxy + dx²−y² − (dxz + dyz)/2 − dz² is 0.00, with z along the axis of Vzz; Au2's d orbitals hold 9.72 electrons, and dxy + dx²−y² − (dxz + dyz)/2 − dz² is −0.03, with z along the axis of Vzz. These counts move charge from anions to cations, so they compare only between sites with like neighbours, and to about 0.03 electron. A positive imbalance makes Vzz more positive, but uneven p orbitals, which aren't counted, often outweigh it.", "The isomer shift is against a source in Pt, from the density at the nucleus by a straight line that is fitted to the measured shifts of 12 sites. It misses those by nearly a fifth of their range, so the shift isn't given as a value.", "The remaining notes are on the crystal's structure and ground state.", "Another structure of this formula, one built by analogy in space group Cmmm, lies 12 meV per atom below the crystal."]}, "run_times": {"this_property": ["r²SCAN single point with electric field gradients (18 atoms, 686 k-points): 1.7 min on 4 vCPUs (Intel Xeon).", "r²SCAN single point with electric field gradients on a coarser k-mesh as a check (18 atoms, 275 k-points): 1.9 min on 4 vCPUs (Intel Xeon).", "r²SCAN single point (18 atoms, 275 k-points): 53 s on 4 vCPUs (Intel Xeon).", "Together these used 18 vCPU-minutes."]}}